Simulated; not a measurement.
{"material": "amorphous SiO₂/largely crystalline HfO₂ with an oxide layer of 75% Ta and 25% Mg", "family": "dipole layers between amorphous silica and largely crystalline hafnia", "design": {"dopant": "Mg", "codopant": "Ta", "share": 75}, "added_cations_1e14_per_cm2": {"Mg": 1.81, "Ta": 5.44}, "method": "Learned potentials made this structure. NEP89 quenched the two films, and PET-MAD relaxed them, and then, with every mass set to 25 u, melted the middle of the stack at 5000 K, held it at 3200 K for 4.5 ps, cooled it to 1400 K in 9 ps and then to 100 K, and relaxed it. r²SCAN at 500 eV (PAW, Γ point, dipole correction) then relaxed it for up to 12 steps, towards 0.12 eV/Å. Atoms tagged 0 stayed where the potentials put them, and those tagged 2 moved as one body. The undoped stacks' and crystalline oxides' values were calculated beforehand in the DFT code, with the same PAW files. A threshold shift is the vacuum step of a blank, which is the same stack with a layer of HfO₂, less this stack's.", "check_against_measurements": "This method missed its check: for six elements, differences between mean shifts were 0.32 V off, where 0.25 was allowed and predicting no change gives 0.44. That supports a large change's direction, and not its size. The other quantities are unchecked.", "limits": "There is no silicon channel, gate metal or fixed charge, and the layer was put at the interface by hand. The potentials have no explicit long-range electrostatics. PET-MAD's energies favour large dipoles more than r²SCAN's do, so it probably exaggerates differences between layers. The slab's free faces can set its gap. The melt's height is fixed by an assumed volume for each oxide, which the added thickness mostly repeats.", "note": "This is one small glass. Its step scatters from glass to glass by 0.6 to 1.2 V, depending on the layer, so only the mean of many is a prediction. A state's shares are as the DFT code divides it among the atoms, and another division would give other shares.", "zero_of_the_shifts": "The blank only adds HfO₂ to HfO₂, which should shift nothing, yet its vacuum step lies 0.26 ± 0.05 V from that of the stack with no layer, for an unknown cause. So the zero of these shifts is unsure by about that much, and those from the blank were mostly more negative than the measured ones. This layer's mean shift is negative from the blank and positive from the stack with no layer, so the calculation doesn't show which way it moves a threshold.", "threshold_shift_of_all_cells_V": {"mean": -0.148, "standard_error": 0.067, "cells": 127, "mean_from_the_stack_with_no_layer": 0.116}, "r2SCAN": {"vacuum_step_hafnia_less_silica_eV": -1.109, "slab_gap_eV": 3.829, "highest_filled_state_shares": {"Si": 0.05, "O": 0.94, "Hf": 0.0, "Ta": 0.0, "Mg": 0.01}, "lowest_empty_state_shares": {"Si": 0.01, "O": 0.34, "Hf": 0.07, "Ta": 0.58, "Mg": 0.0}, "threshold_shift_V": -0.296, "largest_force_left_eV_per_angstrom": 0.107, "dopants": {"Mg": {"effective_coordination_number": 4.12, "oxygen_bond_angstrom": 2.015, "share_of_its_oxygens_on_Si": 0.22, "share_of_its_oxygens_on_Hf": 0.67}, "Ta": {"effective_coordination_number": 4.8, "oxygen_bond_angstrom": 1.925, "share_of_its_oxygens_on_Si": 0.19, "share_of_its_oxygens_on_Hf": 0.69}}, "Si_O_Si_bridges": 44, "oxygens_on_one_Si": 8, "O_O_bonds": 0}, "structure_from_the_learned_potentials": {"cell_angstrom": [10.5, 10.5, 29.0], "elements": "Si O Si O O Si Si O Si O O O O Si O Si O O O O Si O Si O O Si Si Si O O O O Si O O Si O O O Si O O O Si O Si O O O O O O O Si Si O O O O O O O Si Si Si O Si O O Si O O O Hf O O O Hf Hf O Hf O O O O O O O O O O Hf O O O Hf O O O Hf O O O O O Hf O O O Hf O Hf O Hf Hf O Hf O O O O O Hf Hf O Hf Hf O O O Hf O Hf Hf O O Hf O O O Hf O Hf Hf O O O O O Ta O Ta O O Ta O Ta Ta O O Mg O O O Mg O Ta O O", "tags": "0000110001101111111110100001111010101101010011010100110011100000000011001221112122121221222111111121221122212212212212111222111122122112212221111111111111111111111111111", "positions_angstrom": [[4.75, 7.036, 8.539], [2.42, 5.132, 5.793], [0.911, 1.338, 6.058], [9.968, 1.146, 5.289], [6.717, 10.262, 11.986], [7.409, 5.712, 9.213], [4.015, 5.354, 6.171], [6.361, 6.863, 8.749], [9.177, 10.267, 5.722], [10.349, 8.484, 9.695], [5.008, 1.638, 11.512], [8.077, 5.046, 7.892], [0.884, 3.827, 12.286], [3.804, 0.971, 10.656], [6.848, 4.563, 10.252], [10.06, 9.708, 10.751], [2.588, 4.404, 10.395], [8.849, 8.843, 11.51], [4.357, 0.974, 9.121], [2.235, 8.589, 9.399], [1.46, 4.691, 9.262], [4.184, 5.686, 7.78], [3.211, 8.41, 10.677], [8.884, 2.545, 8.004], [4.571, 6.675, 5.383], [6.017, 2.934, 6.146], [1.333, 4.062, 6.387], [6.546, 1.204, 11.31], [2.774, 7.667, 12.054], [8.798, 4.375, 12.042], [3.648, 9.917, 11.074], [9.097, 10.41, 7.362], [10.259, 4.741, 11.543], [2.568, 8.235, 5.402], [2.512, 1.887, 11.056], [8.727, 3.839, 7.031], [0.488, 10.028, 12.073], [6.921, 1.063, 9.725], [7.56, 3.459, 5.941], [8.871, 7.178, 11.461], [10.188, 4.301, 6.394], [7.478, 2.353, 11.898], [1.618, 2.688, 5.552], [0.97, 7.788, 8.755], [1.299, 6.242, 8.878], [0.762, 9.719, 13.712], [4.386, 8.223, 7.479], [0.138, 0.321, 14.739], [6.209, 0.022, 7.398], [9.803, 0.546, 9.81], [0.701, 8.116, 7.22], [10.209, 9.089, 5.202], [0.019, 4.356, 9.962], [2.349, 3.4, 11.673], [6.171, 10.5, 5.768], [0.667, 1.459, 7.658], [8.51, 6.564, 10.02], [6.34, 4.339, 12.994], [4.337, 7.415, 10.051], [5.818, 1.536, 5.307], [7.659, 10.104, 5.192], [1.819, 3.884, 7.908], [4.148, 8.184, 5.856], [5.887, 1.155, 8.508], [1.2, 8.951, 5.916], [4.926, 4.071, 5.754], [9.696, 1.158, 8.248], [5.078, 9.391, 5.267], [10.26, 6.377, 11.837], [7.239, 4.012, 11.754], [1.77, 10.483, 5.928], [5.759, 2.565, 7.717], [4.459, 8.143, 19.212], [4.359, 2.464, 23.384], [0.358, 9.468, 21.795], [6.946, 4.319, 20.177], [4.23, 3.352, 19.259], [5.972, 9.514, 19.505], [7.025, 7.714, 22.281], [2.322, 9.596, 18.286], [4.361, 5.963, 23.382], [3.216, 0.715, 23.805], [0.772, 7.655, 17.877], [5.658, 7.712, 23.753], [9.616, 2.607, 17.897], [0.361, 5.966, 21.795], [5.609, 9.466, 21.797], [7.378, 4.629, 15.644], [0.406, 4.214, 23.75], [8.135, 2.464, 21.992], [8.137, 5.964, 21.99], [3.335, 4.022, 17.598], [6.766, 7.48, 20.205], [0.262, 8.234, 14.173], [2.197, 5.66, 18.199], [2.954, 7.623, 17.977], [10.24, 10.472, 17.987], [1.356, 0.812, 20.064], [8.465, 4.214, 23.803], [0.735, 6.04, 19.578], [5.606, 2.465, 21.796], [3.217, 7.715, 23.804], [4.634, 4.13, 15.936], [1.825, 7.702, 20.132], [0.356, 2.463, 21.792], [9.61, 2.463, 23.38], [3.214, 4.215, 23.808], [4.607, 0.684, 19.65], [5.656, 4.213, 23.752], [9.613, 9.463, 23.383], [7.683, 9.007, 18.504], [9.61, 5.963, 23.38], [0.409, 0.715, 23.752], [8.134, 6.078, 19.639], [1.774, 4.214, 22.279], [2.887, 9.465, 21.993], [2.978, 0.923, 18.635], [5.609, 5.964, 21.796], [9.648, 7.418, 19.784], [4.63, 5.832, 17.939], [1.448, 4.207, 20.232], [8.467, 0.716, 23.807], [4.361, 9.464, 23.382], [7.024, 0.714, 22.282], [6.229, 7.71, 16.267], [0.448, 9.227, 19.31], [0.413, 7.206, 15.883], [9.171, 8.072, 16.35], [2.884, 2.465, 21.994], [2.888, 5.963, 21.993], [5.949, 2.509, 19.718], [5.657, 0.716, 23.754], [1.773, 0.714, 22.278], [5.883, 5.78, 16.318], [5.69, 10.077, 17.382], [8.136, 9.465, 21.999], [1.775, 7.714, 22.279], [7.005, 0.757, 20.181], [8.466, 7.711, 23.807], [0.408, 7.716, 23.751], [7.023, 4.214, 22.279], [7.561, 5.645, 17.793], [9.714, 1.094, 16.365], [0.372, 2.671, 19.542], [3.333, 3.652, 12.934], [10.119, 5.368, 16.291], [4.468, 6.288, 14.726], [7.549, 9.236, 14.521], [1.82, 2.593, 18.197], [8.824, 4.224, 16.912], [7.884, 0.419, 16.441], [3.299, 4.682, 14.532], [7.59, 7.046, 12.491], [2.159, 4.057, 15.811], [7.572, 8.959, 16.656], [3.997, 1.738, 17.03], [3.183, 7.79, 13.95], [6.768, 8.709, 13.023], [6.657, 2.61, 17.773], [4.988, 8.429, 13.475], [5.079, 6.346, 19.877], [6.067, 1.715, 14.881], [2.559, 7.769, 15.969], [2.397, 9.553, 13.923], [7.223, 3.182, 14.319], [8.974, 2.825, 15.53], [5.844, 1.343, 16.627], [2.09, 6.125, 14.081], [9.668, 4.741, 19.104]]}, "structure_after_r2SCAN": {"cell_angstrom": [10.5, 10.5, 29.0], "elements": "Si O Si O O Si Si O Si O O O O Si O Si O O O O Si O Si O O Si Si Si O O O O Si O O Si O O O Si O O O Si O Si O O O O O O O Si Si O O O O O O O Si Si Si O Si O O Si O O O Hf O O O Hf Hf O Hf O O O O O O O O O O Hf O O O Hf O O O Hf O O O O O Hf O O O Hf O Hf O Hf Hf O Hf O O O O O Hf Hf O Hf Hf O O O Hf O Hf Hf O O Hf O O O Hf O Hf Hf O O O O O Ta O Ta O O Ta O Ta Ta O O Mg O O O Mg O Ta O O", "tags": "0000110001101111111110100001111010101101010011010100110011100000000011001221112122121221222111111121221122212212212212111222111122122112212221111111111111111111111111111", "positions_angstrom": [[4.75, 7.036, 8.539], [2.42, 5.132, 5.793], [0.911, 1.338, 6.058], [9.968, 1.146, 5.289], [6.8, 10.245, 11.774], [7.441, 5.749, 9.193], [4.015, 5.354, 6.171], [6.361, 6.863, 8.749], [9.177, 10.267, 5.722], [10.364, 8.514, 9.672], [5.043, 1.622, 11.491], [8.077, 5.046, 7.892], [0.931, 3.797, 12.251], [3.833, 0.96, 10.641], [6.893, 4.609, 10.231], [10.125, 9.74, 10.726], [2.587, 4.431, 10.337], [8.968, 8.845, 11.542], [4.374, 0.953, 9.108], [2.255, 8.568, 9.357], [1.429, 4.691, 9.241], [4.184, 5.686, 7.78], [3.22, 8.406, 10.642], [8.884, 2.545, 8.004], [4.571, 6.675, 5.383], [6.017, 2.934, 6.146], [1.333, 4.062, 6.387], [6.587, 1.235, 11.26], [2.742, 7.649, 11.983], [8.827, 4.375, 12.068], [3.66, 9.908, 11.023], [9.097, 10.41, 7.362], [10.288, 4.71, 11.538], [2.568, 8.235, 5.402], [2.535, 1.885, 10.994], [8.727, 3.839, 7.031], [0.659, 10.09, 11.938], [6.961, 1.161, 9.677], [7.56, 3.459, 5.941], [8.959, 7.18, 11.398], [10.188, 4.301, 6.394], [7.514, 2.388, 11.855], [1.618, 2.688, 5.552], [0.97, 7.788, 8.755], [1.233, 6.234, 8.862], [1.121, 9.857, 13.536], [4.386, 8.223, 7.479], [0.424, 0.397, 14.55], [6.209, 0.022, 7.398], [9.801, 0.565, 9.805], [0.701, 8.116, 7.22], [10.209, 9.089, 5.202], [0.006, 4.316, 9.953], [2.386, 3.402, 11.59], [6.171, 10.5, 5.768], [0.667, 1.459, 7.658], [8.579, 6.611, 9.941], [6.354, 4.358, 12.956], [4.35, 7.406, 10.046], [5.818, 1.536, 5.307], [7.659, 10.104, 5.192], [1.819, 3.884, 7.908], [4.148, 8.184, 5.856], [5.887, 1.155, 8.508], [1.2, 8.951, 5.916], [4.926, 4.071, 5.754], [9.696, 1.158, 8.248], [5.078, 9.391, 5.267], [10.32, 6.35, 11.787], [7.256, 4.054, 11.719], [1.77, 10.483, 5.928], [5.759, 2.565, 7.717], [4.764, 8.165, 18.946], [4.654, 2.454, 23.055], [0.653, 9.458, 21.467], [7.211, 4.294, 19.849], [4.422, 3.168, 18.91], [6.316, 9.497, 19.171], [7.32, 7.704, 21.953], [2.578, 9.614, 18.044], [4.656, 5.953, 23.054], [3.51, 0.705, 23.477], [0.996, 7.674, 17.614], [5.953, 7.703, 23.425], [9.8, 2.632, 17.672], [0.656, 5.956, 21.467], [5.904, 9.457, 21.469], [7.593, 4.615, 15.399], [0.701, 4.204, 23.422], [8.43, 2.454, 21.664], [8.432, 5.955, 21.662], [3.523, 4.025, 17.336], [7.056, 7.49, 19.886], [0.847, 8.302, 13.972], [2.414, 5.687, 17.825], [3.22, 7.665, 17.792], [10.496, 10.545, 17.798], [1.67, 0.824, 19.789], [8.76, 4.205, 23.475], [0.987, 6.038, 19.256], [5.901, 2.456, 21.468], [3.512, 7.706, 23.476], [4.822, 4.128, 15.703], [2.14, 7.672, 19.807], [0.65, 2.454, 21.464], [9.905, 2.454, 23.052], [3.509, 4.205, 23.48], [4.942, 0.642, 19.296], [5.951, 4.204, 23.424], [9.908, 9.454, 23.055], [8.032, 8.956, 18.179], [9.905, 5.954, 23.052], [0.704, 0.706, 23.424], [8.408, 6.074, 19.343], [2.069, 4.205, 21.951], [3.182, 9.456, 21.665], [3.274, 0.939, 18.345], [5.904, 5.954, 21.467], [9.927, 7.422, 19.531], [4.881, 5.802, 17.713], [1.728, 4.191, 19.886], [8.762, 0.707, 23.479], [4.656, 9.455, 23.054], [7.319, 0.705, 21.954], [6.558, 7.651, 15.931], [0.704, 9.24, 19.045], [0.748, 7.16, 15.646], [9.48, 8.079, 15.917], [3.179, 2.456, 21.666], [3.183, 5.954, 21.665], [6.215, 2.463, 19.385], [5.952, 0.706, 23.426], [2.068, 0.704, 21.95], [6.09, 5.761, 16.048], [5.996, 9.978, 17.059], [8.431, 9.455, 21.671], [2.07, 7.705, 21.951], [7.323, 0.748, 19.85], [8.762, 7.702, 23.479], [0.703, 7.706, 23.423], [7.318, 4.205, 21.951], [7.78, 5.648, 17.521], [9.957, 1.146, 16.155], [0.649, 2.629, 19.24], [3.458, 3.688, 12.743], [10.346, 5.372, 16.019], [4.581, 6.327, 14.53], [7.682, 9.331, 14.274], [2.034, 2.544, 17.85], [9.054, 4.248, 16.654], [8.17, 0.404, 16.18], [3.459, 4.708, 14.34], [7.655, 7.017, 12.379], [2.361, 3.955, 15.591], [7.881, 8.924, 16.329], [4.216, 1.596, 16.659], [3.263, 7.893, 13.84], [6.853, 8.716, 12.843], [6.848, 2.549, 17.436], [5.071, 8.465, 13.301], [5.39, 6.367, 19.573], [6.33, 1.623, 14.57], [2.839, 7.92, 15.806], [2.755, 9.787, 13.698], [7.473, 3.134, 14.123], [9.222, 2.84, 15.279], [6.064, 1.251, 16.306], [2.158, 6.139, 14.117], [9.925, 4.785, 18.772]]}, "run_times": ["melt and quench of 2 cells with the learned potential PET-MAD, 64 runs (169 atoms): 2,224 to 4,476 s each on 4 vCPUs (AMD EPYC, Intel Xeon).", "r²SCAN relaxation, 128 runs (169 atoms): 119 to 1,225 s each on 16 vCPUs (AMD EPYC, Intel Xeon).", "HSE06 single point, 4 runs (169 atoms): 440 to 830 s each on 16 vCPUs (AMD EPYC, Intel Xeon)."]}